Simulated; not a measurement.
{"formula": "CrP4", "space_group": "C2/c", "property": "cell", "units": {"volume": "Å³ per atom", "a": "Å", "b": "Å", "c": "Å", "β": "degrees"}, "notes": ["A calculated cell leaves out zero-point and thermal expansion, unless its method names them.", "The starting structure is a calculated one from the Materials Project, with 10 atoms in the primitive cell.", "The ground states with a U are in PBE+U (U = 2.8 eV on Cr).", "Each ground state has the lowest of a few collinear magnetic orders, which needn't be the real crystal's.", "A method without structure_from relaxed the crystal itself. Its time sums all of its runs on this crystal, with any search of magnetic orders. A method with structure_from starts from that ground state, whose runs its time leaves out, and so does one with relaxed_again_from, which then relaxes the crystal by its own method. Runs on elements and free atoms, which many crystals share, are mostly left out too. Machines differ, so like runs' times can differ severalfold. K-points are counted before symmetry."], "calculated": {"the local density approximation": [{"method": "LDA", "program": "our DFT code", "values": {"volume": 14.2, "a": 5.118, "b": 10.579, "c": 5.585, "β": 110.08}, "magnetic_order": "none", "vCPU_hours": 1.0, "longest_run": "Our DFT code, LDA single point with band energies (10 atoms, 360 k-points, bands at 452 k-points): 42 s on 16 vCPUs (Intel Xeon)"}], "GGAs": [{"method": "AM05", "program": "VASP 6.6.1", "values": {"volume": 14.37, "a": 5.136, "b": 10.628, "c": 5.603, "β": 110.02}, "magnetic_order": "none"}, {"method": "BLYP", "program": "our DFT code", "values": {"volume": 16.43, "a": 5.301, "b": 11.013, "c": 6.048, "β": 111.42}, "magnetic_order": "antiferromagnetic", "vCPU_hours": 2.0, "longest_run": "Our DFT code, BLYP single point with band energies (10 atoms, 600 k-points, bands at 414 k-points, spin-polarised): 35 s on 16 vCPUs (Intel Xeon)"}, {"method": "PBE", "program": "our DFT code", "values": {"volume": 15.0, "a": 5.2, "b": 10.757, "c": 5.723, "β": 110.42}, "magnetic_order": "none", "vCPU_hours": 1.2, "longest_run": "Our DFT code, PBE single point with band energies (10 atoms, 320 k-points, bands at 1,524 k-points): 34 s on 16 vCPUs (Intel Xeon)"}, {"method": "PBEsol", "program": "our DFT code", "values": {"volume": 14.47, "a": 5.148, "b": 10.646, "c": 5.623, "β": 110.13}, "magnetic_order": "none", "vCPU_hours": 1.0, "longest_run": "Our DFT code, PBEsol relaxation (10 atoms, 240 k-points, spin-polarised, 8 steps): 29 s on 16 vCPUs (Intel Xeon)"}, {"method": "revPBE", "program": "our DFT code", "values": {"volume": 15.22, "a": 5.221, "b": 10.804, "c": 5.76, "β": 110.51}, "magnetic_order": "antiferromagnetic, undecided", "vCPU_hours": 1.9, "longest_run": "Our DFT code, revPBE relaxation (20 atoms, 126 k-points, spin-polarised, 11 steps): 1.7 min on 16 vCPUs (Intel Xeon)"}, {"method": "RPBE", "program": "our DFT code", "values": {"volume": 15.4, "a": 5.229, "b": 10.838, "c": 5.805, "β": 110.64}, "magnetic_order": "antiferromagnetic, undecided", "vCPU_hours": 1.9, "longest_run": "Our DFT code, RPBE single point with band energies (10 atoms, 640 k-points, bands at 402 k-points, spin-polarised): 62 s on 16 vCPUs (AMD EPYC)"}], "GGAs with dispersion forces": [{"method": "BEEF-vdW", "program": "VASP 6.6.1", "values": {"volume": 15.18, "a": 5.208, "b": 10.79, "c": 5.773, "β": 110.62}, "magnetic_order": "antiferromagnetic, undecided"}, {"method": "optB86b-vdW", "program": "VASP 6.6.1", "values": {"volume": 14.87, "a": 5.193, "b": 10.726, "c": 5.693, "β": 110.31}, "magnetic_order": "none"}, {"method": "optB88-vdW", "program": "VASP 6.6.1", "values": {"volume": 15.23, "a": 5.227, "b": 10.793, "c": 5.764, "β": 110.51}, "magnetic_order": "none"}, {"method": "PBE+D3", "program": "our DFT code", "values": {"volume": 14.41, "a": 5.144, "b": 10.631, "c": 5.613, "β": 110.13}, "magnetic_order": "none", "vCPU_hours": 1.3, "longest_run": "Our DFT code, PBE+D3 relaxation (20 atoms, 126 k-points, spin-polarised, 9 steps): 58 s on 16 vCPUs (Intel Xeon)"}, {"method": "rev-vdW-DF2", "program": "VASP 6.6.1", "values": {"volume": 14.89, "a": 5.195, "b": 10.731, "c": 5.698, "β": 110.33}, "magnetic_order": "none"}, {"method": "revPBE+D3", "program": "our DFT code", "values": {"volume": 14.04, "a": 5.109, "b": 10.552, "c": 5.538, "β": 109.9}, "magnetic_order": "none", "vCPU_hours": 1.0, "longest_run": "Our DFT code, revPBE+D3 relaxation (20 atoms, 126 k-points, spin-polarised, 8 steps): 27 s on 16 vCPUs (Intel Xeon)"}, {"method": "rVV10", "program": "VASP 6.6.1", "values": {"volume": 15.6, "a": 5.253, "b": 10.87, "c": 5.845, "β": 110.78}, "magnetic_order": "antiferromagnetic, undecided"}, {"method": "vdW-DF-cx", "program": "VASP 6.6.1", "values": {"volume": 14.66, "a": 5.174, "b": 10.684, "c": 5.651, "β": 110.18}, "magnetic_order": "none"}, {"method": "vdW-DF2", "program": "VASP 6.6.1", "values": {"volume": 17.17, "a": 5.357, "b": 11.158, "c": 6.192, "β": 111.88}, "magnetic_order": "antiferromagnetic"}, {"method": "vdW-DF3-opt2", "program": "VASP 6.6.1", "values": {"volume": 14.84, "a": 5.19, "b": 10.72, "c": 5.688, "β": 110.3}, "magnetic_order": "none"}], "meta-GGAs": [{"method": "LAK", "program": "VASP 6.6.1", "values": {"volume": 16.59, "a": 5.255, "b": 11.001, "c": 6.244, "β": 113.17}, "magnetic_order": "ferromagnetic"}, {"method": "MS2", "program": "VASP 6.6.1", "values": {"volume": 15.48, "a": 5.181, "b": 10.856, "c": 5.918, "β": 111.51}, "magnetic_order": "antiferromagnetic"}, {"method": "OFR2", "program": "VASP 6.6.1", "values": {"volume": 14.82, "a": 5.181, "b": 10.706, "c": 5.706, "β": 110.52}, "magnetic_order": "none"}, {"method": "revTPSS", "program": "VASP 6.6.1", "values": {"volume": 14.59, "a": 5.167, "b": 10.691, "c": 5.632, "β": 110.26}, "magnetic_order": "none"}, {"method": "r²SCAN", "program": "our DFT code", "values": {"volume": 15.54, "a": 5.188, "b": 10.848, "c": 5.924, "β": 111.21}, "magnetic_order": "antiferromagnetic", "vCPU_hours": 2.8, "longest_run": "Our DFT code, r²SCAN relaxation (20 atoms, 60 k-points, spin-polarised, 7 steps): 41 s on 16 vCPUs (Intel Xeon)"}, {"method": "r²SCAN", "program": "VASP 6.6.1", "values": {"volume": 15.59, "a": 5.189, "b": 10.842, "c": 5.954, "β": 111.46}, "magnetic_order": "antiferromagnetic, undecided"}, {"method": "r²SCAN+D3", "program": "our DFT code", "values": {"volume": 15.16, "a": 5.163, "b": 10.767, "c": 5.841, "β": 110.94}, "magnetic_order": "antiferromagnetic", "vCPU_hours": 2.4, "longest_run": "Our DFT code, r²SCAN+D3 relaxation (20 atoms, 140 k-points, spin-polarised, 7 steps): 62 s on 16 vCPUs (Intel Xeon)"}, {"method": "r²SCAN+D4", "program": "our DFT code", "values": {"volume": 15.26, "a": 5.17, "b": 10.788, "c": 5.863, "β": 111.01}, "magnetic_order": "antiferromagnetic", "vCPU_hours": 2.5, "longest_run": "Our DFT code, r²SCAN+D4 relaxation (20 atoms, 126 k-points, spin-polarised, 7 steps): 70 s on 16 vCPUs (Intel Xeon)"}, {"method": "r²SCAN+rVV10", "program": "our DFT code", "values": {"volume": 15.36, "a": 5.179, "b": 10.811, "c": 5.88, "β": 111.05}, "magnetic_order": "antiferromagnetic", "vCPU_hours": 2.7, "longest_run": "Our DFT code, r²SCAN+rVV10 single point (20 atoms, 360 k-points, spin-polarised): 48 s on 16 vCPUs (Intel Xeon)"}, {"method": "SCAN", "program": "VASP 6.6.1", "values": {"volume": 15.91, "a": 5.195, "b": 10.837, "c": 6.138, "β": 112.93}, "magnetic_order": "ferromagnetic, undecided"}], "functionals with a Hubbard U": [{"method": "PBE+U", "program": "our DFT code", "values": {"volume": 16.31, "a": 5.229, "b": 11.016, "c": 6.12, "β": 112.27}, "magnetic_order": "antiferromagnetic", "vCPU_hours": 1.8, "longest_run": "Our DFT code, PBE+U relaxation (10 atoms, 294 k-points, spin-polarised, 8 steps): 59 s on 16 vCPUs (Intel Xeon)"}], "hybrid functionals": [{"method": "B3LYP", "program": "our DFT code", "values": {"volume": 16.62, "a": 5.262, "b": 11.062, "c": 6.167, "β": 112.16}, "magnetic_order": "antiferromagnetic, undecided", "vCPU_hours": 27, "longest_run": "Our DFT code, B3LYP relaxation (20 atoms, 30 k-points, spin-polarised, 7 steps): 30 min on 16 vCPUs (Intel Xeon)"}, {"method": "HSE06", "program": "our DFT code", "values": {"volume": 15.68, "a": 5.175, "b": 10.887, "c": 5.992, "β": 111.7}, "magnetic_order": "antiferromagnetic", "vCPU_hours": 15, "longest_run": "Our DFT code, HSE06 relaxation (10 atoms, 60 k-points, spin-polarised, 4 steps): 7.9 min on 16 vCPUs (Intel Xeon)"}, {"method": "HSE06+D3", "program": "our DFT code", "values": {"volume": 14.86, "a": 5.113, "b": 10.706, "c": 5.817, "β": 111.08}, "magnetic_order": "antiferromagnetic", "vCPU_hours": 17, "longest_run": "Our DFT code, HSE06+D3 relaxation (10 atoms, 60 k-points, spin-polarised, 6 steps): 8.1 min on 16 vCPUs (AMD EPYC)"}, {"method": "HSEsol", "program": "our DFT code", "values": {"volume": 15.17, "a": 5.136, "b": 10.774, "c": 5.886, "β": 111.3}, "magnetic_order": "antiferromagnetic", "vCPU_hours": 23, "longest_run": "Our DFT code, HSEsol relaxation (20 atoms, 30 k-points, spin-polarised, 5 steps): 18 min on 16 vCPUs (Intel Xeon)"}, {"method": "PBE0", "program": "our DFT code", "values": {"volume": 15.67, "a": 5.174, "b": 10.883, "c": 5.992, "β": 111.72}, "magnetic_order": "antiferromagnetic, undecided", "vCPU_hours": 10, "longest_run": "Our DFT code, PBE0 single point (20 atoms, 30 k-points, spin-polarised): 9.8 min on 16 vCPUs (Intel Xeon)"}, {"method": "r²SCAN0", "program": "our DFT code", "values": {"volume": 15.88, "a": 5.185, "b": 10.926, "c": 6.043, "β": 111.96}, "magnetic_order": "antiferromagnetic, undecided", "vCPU_hours": 24, "longest_run": "Our DFT code, r²SCAN0 relaxation (20 atoms, 30 k-points, spin-polarised, 5 steps): 26 min on 16 vCPUs (Intel Xeon)"}, {"method": "r²SCANh", "program": "our DFT code", "values": {"volume": 15.98, "a": 5.201, "b": 10.87, "c": 6.138, "β": 112.91}, "magnetic_order": "ferromagnetic", "vCPU_hours": 14, "longest_run": "Our DFT code, r²SCANh relaxation (10 atoms, 60 k-points, spin-polarised, 6 steps): 9.4 min on 16 vCPUs (Intel Xeon)"}]}}